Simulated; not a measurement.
{"formula": "HfZr3C3N", "space_group": "R3m", "property": "Bader charges", "method": {"name": "r²SCAN, with Bader's analysis of the density", "program": "our DFT code", "known_error": "In our tests on over 100 crystals, our DFT code's and VASP's mean charges of an element differed by 0.01 e in the median, and by about 0.3 e at most, in perchlorates, where our DFT code's match a calculation with all the electrons."}, "notes": ["Sites are numbered by element in the order of the structure's list, and are given only where an element's atoms differ by 0.05 e or more.", "A Bader charge is not an oxidation state: in a salt it's usually smaller, and in an alloy it also counts how the atoms share the space.", "Our own script averages the atoms' charges, and gives any maximum of the density on a bond between two like atoms of a non-metal or metalloid to those atoms.", "Electrons between the atoms, as in an electride, count as an atom's unless the density has a maximum there.", "The values leave out spin–orbit coupling."], "structure": {"cell": {"a": 3.302, "c": 32.278}, "sites": [["Hf", "3a", 0, 0, 0], ["Zr", "3a", 0, 0, 0.2509], ["Zr", "3a", 0, 0, 0.4986], ["Zr", "3a", 0, 0, 0.7487], ["C", "3a", 0, 0, 0.1262], ["C", "3a", 0, 0, 0.3735], ["C", "3a", 0, 0, 0.6236], ["N", "3a", 0, 0, 0.8749]], "relaxed_in": "r²SCAN", "starting_structure": "a calculated one, made by putting other elements into a structure from the Materials Project or the Crystallography Open Database and relaxing it with the learned potential PET-OMat"}, "values": {"mean_charges_e": {"Hf": 2.04, "Zr": 2.04, "C": -2.09, "N": -1.88}, "charges_of_unlike_sites_e": {"Zr1": 2.07, "Zr2": 2.07, "Zr3": 1.98}, "mean_basin_volumes_Å3": {"Hf": 11.2, "Zr": 11.4, "C": 14.2, "N": 13.4}}, "ground_state": {"method": "r²SCAN", "program": "our DFT code", "energy_above_hull_meV_per_atom": 6, "magnetic_order": "none"}, "run_times": {"this_property": ["Our DFT code, r²SCAN single point with Bader charges (8 atoms, 1,024 k-points): 34 s on 4 vCPUs (Intel Xeon)."]}}